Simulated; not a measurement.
{"formula": "Sr4Ag3Al", "space_group": "Pmm2", "property": "relaxed structure and formation energy", "method": {"name": "r²SCAN", "program": "dft", "known_error": "On alloys and other crystals with few anions or none in our tests, it missed measured formation enthalpies by 0.05 eV per atom and volumes by 1.5% on average. Its competing phases and elements may have used any of our builds. Put on one zero, their energies agreed within 0.13 meV per atom in nine of ten, but about one magnetic run in fifty ended in another state."}, "notes": ["A learned potential took the relaxation's first steps, and DFT finished it. No distortion of lower symmetry was looked for, except any that an order of spins or orbitals brings, so the crystal may be unstable against one.", "The hull is built from a list of measured and predicted phases of these elements, in the same method. Most of those were relaxed by a learned potential and then loosely by DFT, which in a few left the potential's cell as it was.", "In our tests the cohesive energies of 22 transition metals missed by 0.4 eV per atom on average, and a compound carries its elements' errors in proportion.", "The states at the Fermi level are averaged over about 0.1 eV.", "A label such as Sr1 counts that element's sites, in the structure's order.", "The formation energy is relative to fcc Sr (ferromagnetic in r²SCAN, unlike the real metal; the moments lower that metal by about 8 meV per Sr atom), fcc Ag and fcc Al.", "Our list of phases has no other structure of this formula, so none was compared."], "values": {"formation_energy_eV_per_atom": -0.245, "energy_above_hull_meV_per_atom": 36, "cohesive_energy_eV_per_atom": 2.67, "band_gap_eV": 0.0, "states_at_fermi_level_per_eV_per_atom": 0.75, "unenhanced_sommerfeld_coefficient_mJ_per_K2_per_mol_of_atoms": 1.78, "density_g_per_cm3": 4.51, "volume_Å3_per_atom": 32.23, "magnetic_order": "none", "dimensions_of_bonding": 3, "is_polar": true, "nearest_neighbours_Å": {"Ag–Al": 2.74, "Ag–Ag": 2.86, "Sr–Ag": 3.27, "Sr–Al": 3.34}, "neighbours": {"Sr1": "3 Ag (2 at 3.27 and 1 at 3.49 Å), 4 Al at 3.43 Å and 6 Sr (4 at 4.18 and 2 at 4.19 Å)", "Sr2": "2 Al at 3.34 Å, 5 Ag (1 at 3.45 and 4 at 3.46 Å) and 6 Sr (4 at 4.17 and 2 at 4.19 Å)", "Sr3": "7 Ag (2 at 3.34, 4 at 3.40 and 1 at 3.67 Å) and 6 Sr (2 at 4.11 and 4 at 4.17 Å)", "Sr4": "6 Ag (2 at 3.36 and 4 at 3.40 Å), 1 Al at 3.60 Å and 6 Sr (2 at 4.11 and 4 at 4.18 Å)", "Ag1 and Ag2": "2 Ag at 2.86 Å (112° apart) and 7 Sr at 3.34 to 3.49 Å", "Ag3": "2 Al at 2.74 Å (120° apart) and 7 Sr (2 at 3.27, 4 at 3.46 and 1 at 3.67 Å)", "Al": "2 Ag at 2.74 Å (120° apart) and 7 Sr (2 at 3.34, 4 at 3.43 and 1 at 3.60 Å)"}, "lowest_mixture_of_other_formulas": [{"formula": "SrAg", "space_group": "Pnma", "share_of_atoms": 0.75, "formation_energy_eV_per_atom": -0.289, "structure_is_from": "the Materials Project"}, {"formula": "Sr8Al7", "space_group": "P2_13", "share_of_atoms": 0.156, "formation_energy_eV_per_atom": -0.244, "structure_is_from": "the Materials Project"}, {"formula": "Sr4Al5", "space_group": "P6_3/mmc", "share_of_atoms": 0.094, "formation_energy_eV_per_atom": -0.282, "structure_is_by_analogy": true}], "energy_above_that_mixture_meV_per_atom": 36}, "structure": {"cell": {"a": 4.53, "b": 4.75, "c": 11.984}, "sites": [["Sr", "1a", 0, 0, 0], ["Sr", "1b", 0, 0.5, 0.2882], ["Sr", "1c", 0.5, 0, 0.5034], ["Sr", "1d", 0.5, 0.5, 0.7833], ["Ag", "1a", 0, 0, 0.7087], ["Ag", "1b", 0, 0.5, 0.576], ["Ag", "1c", 0.5, 0, 0.1973], ["Al", "1d", 0.5, 0.5, 0.0838]], "relaxed_in": "r²SCAN", "before_relaxation": {"source": "a calculated one from the Alexandria database", "space_group": "Pmm2", "cell": {"a": 4.524, "b": 4.757, "c": 12.087}, "sites": [["Sr", "1a", 0, 0, 0], ["Sr", "1b", 0, 0.5, 0.2876], ["Sr", "1c", 0.5, 0, 0.5036], ["Sr", "1d", 0.5, 0.5, 0.7851], ["Ag", "1a", 0, 0, 0.7127], ["Ag", "1b", 0, 0.5, 0.5733], ["Ag", "1c", 0.5, 0, 0.2005], ["Al", "1d", 0.5, 0.5, 0.0835]]}}, "notes_on_the_results": {"notes": ["Weak moments appear on a coarse mesh of k-points, but the finest leaves only a net 0.16 μB in its cell of 8 atoms, which counts as a trace."]}, "run_times": {"relaxation_and_ground_state": ["The learned potential PET-MAD, first guess at the structure, which DFT may not use (8 atoms): 9 s on 4 vCPUs (Intel Xeon).", "r²SCAN single point, 4 runs (8 atoms): from 15 s (128 k-points, light settings) to 25 s (128 k-points, spin-polarised, light settings) on 4 vCPUs (AMD EPYC), summing to 90 s.", "r²SCAN single point (8 atoms, 336 k-points, spin-polarised): 32 s on 16 vCPUs (AMD EPYC).", "r²SCAN relaxation, 2 runs (8 atoms, 168 k-points, spin-polarised, 5 steps): 26 to 31 s each on 16 vCPUs (AMD EPYC).", "r²SCAN single point with band energies (8 atoms, 160 k-points, bands at 177 k-points): 15 s on 16 vCPUs (AMD EPYC).", "Together these used 34 vCPU-minutes."]}}